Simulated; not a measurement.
{"formula": "NiFe2(PO4)3", "space_group": "R-3c", "property": "Bader charges", "method": {"name": "r²SCAN+U (U = 2.4 eV on Ni and 2.5 eV on Fe), with Bader's analysis of the density", "program": "our DFT code", "known_error": "In our tests on over 100 crystals, our DFT code's and VASP's mean charges of an element differed by 0.01 e in the median, and by about 0.3 e at most, in perchlorates, where our DFT code's match a calculation with all the electrons."}, "notes": ["A Bader charge is not an oxidation state: in a salt it's usually smaller, and in an alloy it also counts how the atoms share the space.", "Our own script averages the atoms' charges, and gives any maximum of the density on a bond between two like atoms of a non-metal or metalloid to those atoms.", "Electrons between the atoms, as in an electride, count as an atom's unless the density has a maximum there.", "The remaining notes are on the crystal's structure and ground state.", "r²SCAN+U can choose the wrong magnetic order, or give one to a crystal that really has none."], "caution": "The crystal's structure or ground state is in some doubt; see the notes after the results.", "structure": {"cell": {"a": 8.539, "c": 20.383}, "sites": [["Ni", "6b", 0, 0, 0], ["Fe", "12c", 0, 0, 0.144], ["P", "18e", 0.2966, 0, 0.25], ["O", "36f", 0.0092, 0.2014, 0.3116], ["O", "36f", 0.0148, 0.1802, 0.926]], "relaxed_in": "r²SCAN+U (U = 2.4 eV on Ni and 2.5 eV on Fe)", "starting_structure": "a calculated one from the Materials Project"}, "values": {"mean_charges_e": {"Ni": 1.47, "Fe": 2.07, "P": 3.9, "O": -1.44}, "mean_basin_volumes_Å3": {"Ni": 10.2, "Fe": 7.3, "P": 2.8, "O": 14.9}}, "ground_state": {"method": "r²SCAN+U", "program": "our DFT code", "energy_above_hull_meV_per_atom": 67, "magnetic_order": "ferromagnetic"}, "notes_on_the_results": {"notes": ["The remaining notes are on the crystal's structure and ground state.", "The ground state's Fermi level lies about 0.2 eV below a gap of about 2.4 eV, with 2 holes between them for every 36 atoms.", "The crystal comes out as a metal with its U, which suits insulators: a U favours moments, and an order of charges or orbitals that would open a gap can be missed."]}, "run_times": {"this_property": ["Our DFT code, r²SCAN+U single point with Bader charges (36 atoms, 6×6×6 k-mesh, spin-polarised): 1.9 min on 16 vCPUs (AMD EPYC)."]}}